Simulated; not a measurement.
{"formula": "Ca2Pt3Si5", "space_group": "Ibam", "property": "relaxed structure and formation energy", "method": {"name": "r²SCAN", "program": "dft", "known_error": "On alloys and other crystals with few anions or none in our tests, it missed measured formation enthalpies by 0.05 eV per atom and volumes by 1.5% on average. Its competing phases and elements may have used any of our builds. Put on one zero, their energies agreed within 0.13 meV per atom in nine of ten, but about one magnetic run in fifty ended in another state."}, "notes": ["A learned potential took the relaxation's first steps, and DFT finished it. No distortion of lower symmetry was looked for, except any that an order of spins or orbitals brings, so the crystal may be unstable against one.", "The values with spin–orbit coupling rest on a further run, with no atom moved. All the others leave it out.", "The hull is built from a list of measured and predicted phases of these elements, in the same method. Most of those were relaxed by a learned potential and then loosely by DFT, which in a few left the potential's cell as it was.", "In our tests the cohesive energies of 22 transition metals missed by 0.4 eV per atom on average, and a compound carries its elements' errors in proportion.", "The states at the Fermi level are averaged over about 0.1 eV.", "A label such as Pt1 counts that element's sites, in the structure's order.", "The formation energy is relative to fcc Ca, fcc Pt and diamond Si.", "Our list of phases has no other structure of this formula, so none was compared.", "The relaxed crystal is itself among the listed phases, one from the Materials Project."], "structure": {"cell": {"a": 10.043, "b": 11.529, "c": 5.941}, "sites": [["Ca", "8j", 0.2332, 0.3709, 0], ["Pt", "4a", 0, 0, 0.25], ["Pt", "8j", 0.1152, 0.6361, 0], ["Si", "4b", 0.5, 0, 0.25], ["Si", "8g", 0, 0.23, 0.25], ["Si", "8j", 0.1497, 0.1115, 0]], "relaxed_in": "r²SCAN", "before_relaxation": {"source": "a calculated one from the Materials Project", "space_group": "Ibam", "cell": {"a": 10.05, "b": 11.542, "c": 5.941}, "sites": [["Ca", "8j", 0.2334, 0.3711, 0], ["Pt", "4a", 0, 0, 0.25], ["Pt", "8j", 0.1154, 0.6361, 0], ["Si", "4b", 0.5, 0, 0.25], ["Si", "8g", 0, 0.2299, 0.25], ["Si", "8j", 0.1494, 0.1117, 0]]}}, "values": {"formation_energy_eV_per_atom": -0.881, "energy_above_hull_meV_per_atom": 0, "cohesive_energy_eV_per_atom": 5.34, "band_gap_eV": 0.0, "states_at_fermi_level_per_eV_per_atom": 0.27, "unenhanced_sommerfeld_coefficient_mJ_per_K2_per_mol_of_atoms": 0.64, "density_g_per_cm3": 7.78, "volume_Å3_per_atom": 17.2, "magnetic_order": "none", "formation_energy_with_spin_orbit_eV_per_atom": -0.874, "band_gap_with_spin_orbit_eV": 0.0, "states_at_fermi_level_with_spin_orbit_per_eV_per_atom": 0.27, "dimensions_of_bonding": 3, "is_polar": false, "nearest_neighbours_Å": {"Pt–Si": 2.38, "Ca–Si": 3.01}, "neighbours": {"Ca": "10 Si at 3.01 to 3.28 Å and 7 Pt at 3.11 to 3.50 Å", "Pt1": "6 Si (4 at 2.47 and 2 at 2.65 Å), 2 Pt at 2.97 Å and 4 Ca at 3.41 Å", "Pt2": "5 Si (1 at 2.38, 2 at 2.43 and 2 at 2.45 Å) and 4 Ca (1 at 3.11, 2 at 3.20 and 1 at 3.28 Å)", "Si1": "4 Pt at 2.45 Å, 4 Si (2 at 2.97 and 2 at 3.11 Å) and 4 Ca at 3.15 Å", "Si2": "3 Pt (2 at 2.43 and 1 at 2.65 Å), 2 Si at 2.52 Å and 4 Ca (2 at 3.21 and 2 at 3.28 Å) [3 more Si at 2.97 to 3.11 Å]", "Si3": "3 Pt (1 at 2.38 and 2 at 2.47 Å), 2 Si at 2.52 Å and 4 Ca (1 at 3.01, 1 at 3.11 and 2 at 3.20 Å)"}, "lowest_mixture_of_other_formulas": [{"formula": "CaPt2Si2", "space_group": "P4/nmm", "share_of_atoms": 0.5, "formation_energy_eV_per_atom": -1.013, "structure_is_by_analogy": true}, {"formula": "CaPtSi2", "space_group": "Cmcm", "share_of_atoms": 0.4, "formation_energy_eV_per_atom": -0.858, "structure_is_from": "OQMD"}, {"formula": "Si", "share_of_atoms": 0.1}], "energy_above_that_mixture_meV_per_atom": -31}, "notes_on_the_results": {"notes": ["No lower state came from starting with parallel spins.", "Its electrons could fill whole bands, but these overlap the next by at least 0.83 eV."]}, "run_times": {"relaxation_and_ground_state": ["r²SCAN single point, 2 runs (20 atoms): 19 s (96 k-points, light settings) and 25 s (32 k-points, spin-polarised) on 4 vCPUs (AMD EPYC).", "r²SCAN single point, 3 runs (20 atoms): from 10 s (96 k-points, spin-polarised, light settings) to 13 s (288 k-points) on 16 vCPUs (AMD EPYC), summing to 35 s.", "r²SCAN relaxation (20 atoms, 144 k-points, 6 steps): 18 s on 16 vCPUs (AMD EPYC).", "r²SCAN single point with band energies (20 atoms, 144 k-points, bands at 139 k-points): 29 s on 16 vCPUs (AMD EPYC).", "r²SCAN single point with density of states (20 atoms, 75 k-points, 600-point k-mesh for the density of states): 15 s on 16 vCPUs (AMD EPYC).", "r²SCAN+SOC single point with density of states (20 atoms, 75 k-points, 600-point k-mesh for the density of states): 79 s on 16 vCPUs (AMD EPYC).", "Together these used 50 vCPU-minutes."]}}